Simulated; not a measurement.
{"formula": "SrRu2O8", "space_group": "C2/c", "property": "plasma frequency and Fermi velocity", "method": {"name": "r²SCAN", "program": "The DFT code and BoltzTraP2 26.3.1", "known_error": "In our tests on 28 metals, its plasma frequencies missed the measured ones by 13% in the median and were mostly too high, most of all in the magnets Fe and FeSn, at 1.7 and 2.6 times the measured."}, "notes": ["BoltzTraP2 interpolated the bands from 3851 irreducible k-points. The sums over the Fermi surface are at 300 K, without spin–orbit coupling. The plasma frequency is Drude's, unscreened. All electrons are taken to have one mean free path λ, which isn't calculated. Correlations that make electrons heavier are left out.", "These are the figures of the magnetic order that is given, and can change much with that order.", "The remaining notes are on the crystal's structure and ground state.", "Without a U, r²SCAN can turn an insulating oxide or halide with moments into a metal.", "r²SCAN can give a metal moments that are too large, or that the real one lacks, and can choose the wrong order."], "caution": "The crystal's structure or ground state is in some doubt; see the notes after the results.", "values": {"plasma_frequency_eV": 0.81, "rms_fermi_velocity_1e5_m_per_s": 0.84, "resistivity_times_mean_free_path_1e-16_ohm_m2": 70.7, "lowest_plasma_frequency_eV": 0.64, "highest_plasma_frequency_eV": 0.93, "resistivity_times_mean_free_path_along_best_axis_1e-16_ohm_m2": 54.5, "resistivity_times_mean_free_path_along_worst_axis_1e-16_ohm_m2": 99.9, "spin_polarisation_of_current_percent": 100}, "structure": {"cell": {"a": 12.628, "b": 5.443, "c": 10.252, "beta": 108.81}, "sites": [["Sr", "4e", 0, 0.0414, 0.25], ["Ru", "8f", 0.1596, 0.4859, 0.5627], ["O", "8f", 0.0821, 0.4746, 0.3899], ["O", "8f", 0.1221, 0.2439, 0.6459], ["O", "8f", 0.1257, 0.2484, 0.1305], ["O", "8f", 0.1996, 0.0138, 0.4203]], "relaxed_in": "r²SCAN", "starting_structure": "a calculated one from the Alexandria database"}, "ground_state": {"method": "r²SCAN", "program": "dft", "energy_above_hull_meV_per_atom": 95, "magnetic_order": "ferromagnetic"}, "notes_on_the_results": {"notes": ["The plasma frequency is 0.93 eV along a, 0.81 along b and 0.64 normal to the ab plane, with a root mean square of 0.81.", "The resistivity times λ is 54.5 × 10⁻¹⁶ Ω m² along a, 70.9 along b and 99.9 normal to the ab plane, with a harmonic mean of 70.7.", "The mean plasma frequency is 0.81 eV for the majority spin and 0.00 eV for the minority spin, which add in squares. In these sums the two spins have 0.54 and 0.00 states per eV and atom. With one relaxation time, the current's spin polarisation is 100%, in favour of the majority spin.", "The remaining notes are on the crystal's structure and ground state.", "The ground state leaves out spin–orbit coupling, which is strong on Ru, and can change or remove the moments, and with them the order and any gap."]}, "run_times": {"this_property": ["r²SCAN single point with band energies, 16 runs (22 atoms, 288 k-points, spin-polarised): from 82 s (bands at 69 k-points) to 8.3 min (bands at 642 k-points) on 16 vCPUs (AMD EPYC), summing to 63 min.", "BoltzTraP2, band interpolation and Boltzmann transport, 4 runs (22 atoms, 10 bands): from 3 s (69 irreducible k-points) to 8 s (1,357 irreducible k-points) on 4 vCPUs, summing to 17 s.", "BoltzTraP2, band interpolation and Boltzmann transport (22 atoms, 11 bands, 3,851 irreducible k-points): 49 s on 32 vCPUs (AMD EPYC).", "Together these used 17 vCPU-hours."]}}